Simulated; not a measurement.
{"formula": "Sr2Au3Sb", "space_group": "Fmmm", "property": "plasma frequency and Fermi velocity", "method": {"name": "r²SCAN", "program": "The DFT code and BoltzTraP2 26.3.1", "known_error": "In our tests on 28 metals, its plasma frequencies missed the measured ones by 13% in the median and were mostly too high, most of all in the magnets Fe and FeSn, at 1.7 and 2.6 times the measured."}, "notes": ["BoltzTraP2 interpolated the bands from 296 irreducible k-points. The sums over the Fermi surface are at 300 K, without spin–orbit coupling. The plasma frequency is Drude's, unscreened. All electrons are taken to have one mean free path λ, which isn't calculated. Correlations that make electrons heavier are left out."], "structure": {"cell": {"a": 8.211, "b": 9.533, "c": 16.496}, "sites": [["Sr", "8f", 0.25, 0.25, 0.25], ["Sr", "8g", 0.2352, 0, 0], ["Au", "8i", 0, 0, 0.1676], ["Au", "16m", 0, 0.2492, 0.0833], ["Sb", "8i", 0, 0, 0.336]], "relaxed_in": "r²SCAN", "starting_structure": "a calculated one from the Alexandria database"}, "values": {"plasma_frequency_eV": 3.19, "rms_fermi_velocity_1e5_m_per_s": 5.45, "resistivity_times_mean_free_path_1e-16_ohm_m2": 32.1, "lowest_plasma_frequency_eV": 0.89, "highest_plasma_frequency_eV": 3.93, "resistivity_times_mean_free_path_along_best_axis_1e-16_ohm_m2": 19.8, "resistivity_times_mean_free_path_along_worst_axis_1e-16_ohm_m2": 343}, "ground_state": {"method": "r²SCAN", "program": "dft", "energy_above_hull_meV_per_atom": 43, "magnetic_order": "none"}, "notes_on_the_results": {"notes": ["The plasma frequency is 3.93 eV along c, 3.77 along b and 0.89 along a, with a root mean square of 3.19. On their own k-mesh, these sums have 0.35 states per eV and atom at the Fermi level.", "The resistivity times λ is 19.8 × 10⁻¹⁶ Ω m² along c, 24.9 along b and 343 along a, with a harmonic mean of 32.1."]}, "run_times": {"this_property": ["r²SCAN single point with band energies, 5 runs (12 atoms, 189 k-points): from 15 s (bands at 54 k-points) to 41 s (bands at 320 k-points) on 16 vCPUs, summing to 2.2 min.", "BoltzTraP2, band interpolation and Boltzmann transport, 3 runs (12 atoms, 4 bands): from 5 s (54 irreducible k-points) to 6 s (296 irreducible k-points) on 4 vCPUs (Intel Xeon), summing to 17 s.", "Together these used 37 vCPU-minutes."]}}